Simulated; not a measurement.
{"formula": "Ca3EuN2I2", "space_group": "Pm", "property": "orbital make-up of the electronic states", "method": {"name": "r²SCAN, with Löwdin's projections of the states", "program": "our DFT code", "known_error": "In our tests on 61 crystals, our DFT code and VASP agreed within 0.05 eV on a centre and 1 point on a share nine times in ten, but another choice of orbitals often changes a share by 10 to 60% of itself, and typically moves a centre by 0.1 eV, or by 0.3 for an early metal's d and 0.7 for a metal's p."}, "notes": ["Our DFT code projects the states on free atoms' orbitals, made orthogonal by Löwdin's method, and our own script averages over energy, so counts and shares are approximate.", "A shell's centre is the mean energy of the middle 80% of its filled states, over all its element's atoms, and its marks are the means around their 10% and 90% points. Its count includes its share of the bonds, so a formally empty shell has one too.", "What a shell has below the lowest energy that is counted, as in the 2s bands of N, O and F, is left out, so its count can be short.", "Energies are from the valence-band top, and states are counted down to −12 eV. A shell may have gaps between its marks, so its centre is a mean and needn't be a level. Weight in a distant band can pull a mark far out, and the centre too.", "The shares of the highest filled and the lowest empty state are means over any states that are degenerate with them. Those within 0.3 eV can differ, since a flatter band nearby can outweigh that state.", "The rest of the states lies in shells that aren't named, such as most elements' outer s, or in no orbital, as between the atoms. Most metals' empty p shells aren't projected on, so their neighbours' counts and shares take in part of that weight.", "The empty d shell of Ca is projected on for the shares, and not for the counts.", "The d shells of Ca and Eu are wide enough to take in part of the neighbours' states, so their weight in the filled states can be too high.", "These states are calculated without spin–orbit coupling, which would split Eu 4f and I 5p, and could mix or swap the make-up of the band edges.", "The remaining notes are on the crystal's structure and ground state.", "r²SCAN can make the volume of a compound of divalent Eu 5% too small.", "r²SCAN puts europium's filled 4f states too high, so the real gap may be much wider than r²SCAN's.", "The ground state's two gaps alone don't show whether spin–orbit coupling has inverted the bands.", "With spin–orbit coupling a gap in r²SCAN is usually too narrow, unless the bands are inverted, so it needn't be nearer the real one than the gap without.", "r²SCAN can choose the wrong magnetic order, or give one to a crystal that really has none."], "structure": {"cell": {"a": 6.635, "b": 3.825, "c": 7.696, "beta": 106.78}, "sites": [["Ca", "1a", 0, 0, 0], ["Ca", "1a", 0.4408, 0, 0.3295], ["Ca", "1b", 0.4969, 0.5, 0.0026], ["Eu", "1b", 0.9443, 0.5, 0.3365], ["N", "1a", 0.7185, 0, 0.1669], ["N", "1b", 0.2214, 0.5, 0.1659], ["I", "1a", 0.2257, 0, 0.6774], ["I", "1b", 0.7186, 0.5, 0.6711]], "relaxed_in": "r²SCAN", "starting_structure": "a calculated one, made by putting other elements into a structure from the Materials Project or the Crystallography Open Database and relaxing it with the learned potential PET-OMat"}, "values": {"filled_shells": {"Eu 5d": {"electrons_per_atom": 1.3, "centre_eV": -3.28, "lower_mark_eV": -5.8, "upper_mark_eV": -1.8}, "Eu 4f": {"electrons_per_atom": 6.9, "centre_eV": -0.14, "lower_mark_eV": -0.2, "upper_mark_eV": 0.0}, "N 2p": {"electrons_per_atom": 4.6, "centre_eV": -2.62, "lower_mark_eV": -3.2, "upper_mark_eV": -2.3}, "I 5p": {"electrons_per_atom": 5.5, "centre_eV": -5.1, "lower_mark_eV": -6.3, "upper_mark_eV": -3.4}}, "shares_within_0.3_eV_of_the_valence_band_top_percent": {"Eu 4f": 96, "Ca 3d": 1, "Eu 5d": 1, "N 2p": 1, "the rest": 1}, "shares_within_0.3_eV_of_the_conduction_band_bottom_percent": {"Ca 3d": 55, "Eu 5d": 27, "Eu 4f": 8, "N 2p": 2, "I 5p": 1, "the rest": 7}, "shares_of_the_highest_filled_state_percent": {"Eu 4f": 98, "Ca 3d": 1, "Eu 5d": 1, "the rest": 1}, "shares_of_the_lowest_empty_state_percent": {"Ca 3d": 54, "Eu 5d": 24, "Eu 4f": 13, "N 2p": 2, "the rest": 8}, "other_spins_edge_below_the_valence_band_top_eV": 2.16, "other_spins_edge_above_the_conduction_band_bottom_eV": 0.19, "top_and_bottom_have_opposite_spins": false}, "ground_state": {"method": "r²SCAN", "program": "our DFT code", "energy_above_hull_meV_per_atom": 12, "magnetic_order": "ferromagnetic"}, "notes_on_the_results": {"notes": ["The remaining notes are on the crystal's structure and ground state.", "Another structure of this formula, one from OQMD in space group P3m1, lies 7 meV per atom below the crystal."]}, "run_times": {"this_property": ["Our DFT code, r²SCAN single point with density of states, 2 runs (8 atoms, 160 k-points, 1,080-point k-mesh for the density of states, spin-polarised): 2.2 to 3.8 min each on 16 vCPUs (Intel Xeon).", "Of these, the runs added for the analysis of the shells (methods run: r²SCAN) used 60 vCPU-minutes.", "Of these, the runs added for the analysis of the band edges (methods run: r²SCAN) used 36 vCPU-minutes.", "A calculation may also rest on runs that weren't added for it."]}}